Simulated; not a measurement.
{"formula": "AgAlSe2", "space_group": "I-42d", "property": "refractive index and optical absorption", "method": {"name": "r²SCAN by independent particles, moved to HSE06's gap, without excitons, local fields, phonons or spin–orbit coupling", "program": "dft", "known_error": "In our tests on 54 crystals with direct gaps over 1.2 eV, it missed the refractive index measured below the gap by 3% on average, while Abbe numbers were about a quarter too high, and absorption near the edge was often only half the measured."}, "notes": ["The onsets share the error of HSE06's gap. In our tests on 80 compounds of Cu or Ag, HSE06 missed the measured gap by 0.35 eV on average, and was usually too narrow.", "The remaining notes are on the crystal's structure and ground state.", "r²SCAN puts Cu's and Ag's filled d levels too high, so such a compound's gap is typically 0.6 to 1.1 eV too narrow, and can close."], "structure": {"cell": {"a": 6.001, "c": 10.935}, "sites": [["Ag", "4a", 0, 0, 0], ["Al", "4b", 0, 0, 0.5], ["Se", "8d", 0.2875, 0.25, 0.125]], "relaxed_in": "r²SCAN", "starting_structure": "a measured one from the Crystallography Open Database"}, "values": {"refractive_index_at_long_wavelengths": 2.42, "electronic_permittivity": 5.88, "refractive_index_at_589_nm": 2.59, "refractive_index_at_589_nm_by_polarisation": {"across c": 2.61, "along c": 2.57}, "birefringence_at_long_wavelengths": 0.055, "birefringence_at_589_nm": 0.042, "abbe_number": null, "onset_of_direct_absorption_at_1_per_μm_eV": 2.5, "onset_above_band_gap_eV": 0.19, "onset_of_direct_absorption_at_10_per_μm_eV": 3.74, "direct_absorption_at_589_nm_per_μm": 0, "efficiency_of_an_ideal_solar_cell_0.5_μm_thick_by_direct_absorption_percent": 12.8}, "measured": ["Measured: refractive index 2.47 (chalcopyrite)."], "ground_state": {"method": "r²SCAN", "program": "dft", "energy_above_hull_meV_per_atom": 0, "magnetic_order": "none"}, "notes_on_the_results": {"notes": ["Every transition is moved up by 0.52 eV, which makes the least direct gap 2.31 eV, as in HSE06. That is also its band gap.", "The transition across r²SCAN's least direct gap, at Γ, is allowed: its Kane energy 2|p|²/m is 2.6 eV, as a mean over polarisations (0.00 across c and 7.8 along c).", "Some polarisation reaches 1 per μm at 2.33 eV, and at 2.60 eV all of them do, a spread of 0.26 eV. By axis, it is first reached at 2.60 eV across c and 2.33 eV along c.", "Up to 9 eV, the mean ε₂, smoothed, has peaks of 8.3 at 5.1 eV, 8.0 at 6.0 eV and 9.1 at 7.3 eV.", "The mean index rises by 0.1795 from 656 to 486 nm, for an Abbe number of 8.9, which doesn't count, since the crystal absorbs at or near those wavelengths.", "Sunlight (AM1.5G) offers 8.8 mA/cm² above the band gap of 2.31 eV, of which a film 500 nm thick on a mirror, with no reflection at its front, absorbs 6.9. With only the radiative loss of a perfect absorber with that gap, a film's efficiency would be 12.8%."]}, "run_times": {"this_property": ["HSE06 single point with band energies (8 atoms, 75 k-points, bands at 2 k-points): 51 s on 16 vCPUs (Intel Xeon).", "r²SCAN single point with independent-particle optics, 2 runs (8 atoms, 5×5×5 k-mesh): 10 s (1 k-point for the optics, 15 empty bands) and 79 s (37 empty bands) on 4 vCPUs (AMD EPYC).", "Together these used 20 vCPU-minutes."]}}